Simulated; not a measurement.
{"formula": "BiBO3", "space_group": "Pna2_1", "property": "effective masses", "method": {"name": "r²SCAN without spin–orbit coupling or phonons, as the bare bands' conductivity masses, averaged over each edge's carriers at 300 K", "program": "The DFT code and BoltzTraP2 26.3.1", "known_error": "Without spin–orbit coupling, masses in compounds of Tl, Pb, Bi, Po or At can be far off, and in our tests on two lead chalcogenides were about four times the measured ones or more."}, "notes": ["A carrier's mass is the harmonic mean over directions.", "The distance to the next band is the least at one k-point, among the states within 0.1 eV of the edge.", "Spin–orbit coupling on its heavy atoms can change the masses markedly.", "Coordinates of k are in the reciprocal axes of the conventional cell.", "The remaining notes are on the crystal's structure and ground state.", "With spin–orbit coupling a gap in r²SCAN is usually too narrow, so it needn't be nearer the real one than the gap without."], "caution": "Some of these results are doubtful; see the notes after them.", "structure": {"cell": {"a": 6.281, "b": 5.394, "c": 7.496}, "sites": [["Bi", "4a", 0.1557, 0.0612, 0], ["B", "4a", 0.1199, 0.5655, 0.1742], ["O", "4a", 0.0196, 0.414, 0.5362], ["O", "4a", 0.1507, 0.7607, 0.2919], ["O", "4a", 0.2529, 0.3624, 0.1916]], "relaxed_in": "r²SCAN", "starting_structure": "a calculated one from the Alexandria database"}, "values": {"electron_mass_mₑ": 1.1, "electron_masses_by_direction_mₑ": {"along c": 0.66, "along a": 1.4, "along b": 2.1}, "electron_density_of_states_mass_mₑ": 1.7, "effective_density_of_conduction_states_at_300_K_per_cm3": 5.7e+19, "conduction_bottom_at": "Γ", "distance_to_the_next_conduction_band_eV": 0.27, "hole_mass_mₑ": 1.7, "hole_masses_by_direction_mₑ": {"along c": 0.91, "along b": 3.0, "along a": 3.2}, "hole_density_of_states_mass_mₑ": 3.3, "effective_density_of_valence_states_at_300_K_per_cm3": 1.5e+20, "valence_top_at": "near k = (0.4, 0, 0)", "distance_to_the_next_valence_band_eV": 0.0}, "ground_state": {"method": "r²SCAN", "program": "dft", "energy_above_hull_meV_per_atom": 45, "magnetic_order": "none"}, "notes_on_the_results": {"notes": ["With spin–orbit coupling the conduction bottom is at a point near k = (0, 0.17, 0), so the electrons' masses may differ from these.", "The remaining notes are on the crystal's structure and ground state.", "Another structure of this formula, a measured one (COD 7209481) in space group P2_1/c, lies 45 meV per atom below the crystal.", "Without spin–orbit coupling, a wide gap in r²SCAN of an oxide of Bi is typically within about 10% of the measured edge of absorption."]}, "run_times": {"this_property": ["r²SCAN single point with band energies, 6 runs (20 atoms, 36 k-points): from 9 s (bands at 45 k-points) to 34 s (bands at 275 k-points) on 16 vCPUs, summing to 2.3 min.", "r²SCAN single point with band energies (20 atoms, 36 k-points, bands at 2 k-points): 12 s on 4 vCPUs (AMD EPYC).", "BoltzTraP2, band interpolation and Boltzmann transport (20 atoms, 7 bands, 597 irreducible k-points): 20 s on 4 vCPUs (AMD EPYC).", "Together these used 38 vCPU-minutes."]}}